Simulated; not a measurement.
{"formula": "C8H14Cl2Cu2N4S2", "space_group": "P2_1/c", "property": "effective masses", "method": {"name": "r²SCAN+rVV10 without spin–orbit coupling or phonons, as the bare bands' conductivity masses, averaged over each edge's carriers at 300 K", "program": "The DFT code and BoltzTraP2 26.3.1"}, "notes": ["A carrier's mass is the harmonic mean over directions.", "The distance to the next band is the least at one k-point, among the states within 0.1 eV of the edge.", "Spin–orbit coupling splits a degenerate valence top, and can make the holes' density-of-states mass lighter.", "Values are capped at 50 mₑ. A heavier mass is only rough, and the interpolation's noise can make it far too light.", "Coordinates of k are in the reciprocal axes of the conventional cell.", "The remaining notes are on the crystal's structure and ground state.", "r²SCAN binds monovalent Cu in halides too weakly against divalent Cu and the metal, by 0.3 to 0.5 eV for each Cu atom in our tests against measurement. So it makes the real CuCl, CuBr and CuI unstable, and halides with less Cu too stable.", "r²SCAN+rVV10 puts Cu's and Ag's filled d levels too high, so such a compound's gap is typically 0.6 to 1.1 eV too narrow, and can close."], "caution": "Some of these results are doubtful; see the notes after them.", "values": {"electron_mass_mₑ": 16, "electron_masses_by_direction_mₑ": {"at 10° from the normal to the ab plane": 6.4, "along b": 47, "at 10° from a": "over 50"}, "electron_density_of_states_mass_mₑ": 15, "effective_density_of_conduction_states_at_300_K_per_cm3": 1.4e+21, "conduction_bottom_at": "zone-boundary point k = (0.5, 0, 0)", "distance_to_the_next_conduction_band_eV": 0.0, "hole_mass_mₑ": 16, "hole_masses_by_direction_mₑ": {"at 4° from the normal to the ab plane": 5.8, "at 4° from a": "over 50", "along b": "over 50"}, "hole_density_of_states_mass_mₑ": 17, "effective_density_of_valence_states_at_300_K_per_cm3": 1.8e+21, "valence_top_at": "zone-boundary point k = (0, 0, 0.5)", "distance_to_the_next_valence_band_eV": 0.0}, "structure": {"cell": {"a": 7.798, "b": 10.694, "c": 11.12, "beta": 129.25}, "sites": [["Cu", "4e", 0.1748, 0.0508, 0.1132], ["C", "4e", 0.2059, 0.506, 0.3394], ["C", "4e", 0.2402, 0.5774, 0.2413], ["C", "4e", 0.3569, 0.5863, 0.899], ["C", "4e", 0.4851, 0.6055, 0.057], ["N", "4e", 0.1844, 0.1156, 0.822], ["N", "4e", 0.3692, 0.0196, 0.3398], ["H", "4e", 0.0934, 0.634, 0.1566], ["H", "4e", 0.1761, 0.1688, 0.8947], ["H", "4e", 0.197, 0.1588, 0.7456], ["H", "4e", 0.2694, 0.5142, 0.1789], ["H", "4e", 0.2429, 0.6576, 0.818], ["H", "4e", 0.3813, 0.6407, 0.3128], ["H", "4e", 0.4722, 0.6914, 0.1025], ["S", "4e", 0.1914, 0.5846, 0.4666], ["Cl", "4e", 0.251, 0.24, 0.5947]], "relaxed_in": "r²SCAN+rVV10", "starting_structure": "a measured one from the Crystallography Open Database"}, "ground_state": {"method": "r²SCAN+rVV10", "program": "dft", "energy_above_hull_meV_per_atom": 187, "magnetic_order": "none"}, "notes_on_the_results": {"notes": ["The conduction band comes within 0.02 eV of its bottom at a point near k = (0.49, 0.27, 0.01) too.", "Electrons, whose edge lies at the zone-boundary point k = (0.5, 0, 0): 6.43 mₑ at 10° from the normal to the ab plane, 47.0 along b and 88 at 10° from a, with a harmonic mean of 16.0. Their band comes within 0.02 eV of that edge at a point near k = (0.49, 0.27, 0.01), where the gap counts as direct. Their density-of-states mass, with all bands and valleys, is 14.7 mₑ. At the edge's own wavevector, the next band lies 0.04 eV higher. Among the states within 0.1 eV of the edge, that vertical distance falls to zero.", "The valence band comes within 0.02 eV of its top at a point near k = (0.49, 0.27, 0.01) too.", "Holes, whose edge lies at the zone-boundary point k = (0, 0, 0.5): 5.79 mₑ at 4° from the normal to the ab plane, 210 at 4° from a and 220 along b, with a harmonic mean of 16.5. Their band comes within 0.02 eV of that edge at a point near k = (0.49, 0.27, 0.01), where the gap counts as direct. Their density-of-states mass, with all bands and valleys, is 16.9 mₑ. Two bands meet at the edge, to within 5 meV.", "The gap of these bands, 1.53 eV, is well under HSE06's with spin–orbit coupling, 2.57, so their edges may be other states than the real ones, or have other shapes."], "on_the_method": {"known_error": "We have no test on bands as narrow as its electrons' and holes', whose masses depend strongly on the functional, and whose real carriers often hop as small polarons."}}, "run_times": {"this_property": ["r²SCAN+rVV10 single point with band energies, 5 runs (64 atoms, 16 k-points): from 9 s (bands at 2 k-points) to 77 s (bands at 320 k-points) on 16 vCPUs (AMD EPYC), summing to 3.8 min.", "BoltzTraP2, band interpolation and Boltzmann transport (64 atoms, 8 bands, 150 irreducible k-points): 2 s on 4 vCPUs (AMD EPYC).", "Together these used 61 vCPU-minutes."]}}